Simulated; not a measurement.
{"material": "amorphous Lu₀.₉Zr₀.₁O₁.₅₅ on GaN", "family": "amorphous insulators on GaN and silicon carbide", "design": {"channel": "GaN", "host": "Lu", "guest": "Zr", "share": 0.1, "nitrogen": 0}, "what": "one periodic stack of partly crystallised Lu₀.₉Zr₀.₁O₁.₅₅ and GaN(0001), with two interfaces", "formula": "Ga120Lu36Zr4H18N120O71", "method": "Quenched from the melt with the learned potential PET-MAD, and partly relaxed in r²SCAN with the channel's inner planes held. The barriers use this stack's line-up, HSE06 edges for the channel, and dielectric-dependent PBE0 edges for the vibrating glass. The channel is two mirrored halves, whose backs are capped with hydrogen and face each other across a gap.", "check_against_measurements": {"summary": "Barriers for holes were compared with 18 photoemission values from three groups, mostly of simple oxides on GaN. A change of insulator within one group's values was 0.63 eV off, against 1.03 eV for predicting no change, but among the metal oxides alone it was hardly better than predicting no change. Barriers for electrons failed the same check (1.6 eV off, no better than no change), and oxynitrides, the interface's own dipole and the other properties are unchecked.", "properties": {"barrier for holes": {"bar": "missed, with an error in a change of 0.63 eV, where 0.5 was allowed and predicting no change gives 1.03", "least_change_taken_as_resolved": "0.65 eV"}}, "failed": {"barrier for electrons": "an error in a change of 1.63 eV, against a bar of 0.50 and 1.60 for predicting no change"}}, "known_limit": "Against 12 measured cases on GaN and SiC, ten of this method's conduction edges were within about 0.8 eV, as often high as low. MgO's was about 3 eV too low, and that of an oxide of Al and Ti 1.5 eV too high. So a change in the barrier for electrons between insulators was no better than predicting none.", "caveats": ["By our own rule, a cell is partly crystallised if its cations' strongest Bragg peak is over half a perfect crystal's. Glassy ones have 0.15 to 0.4 of it, and some lie between.", "The hybrid's gaps of these glasses can miss those of real films by about 2 eV either way. Silica's is 9.9 eV against a measured 8.9 (Afanas'ev and Stesmans, 2000), and MgO's barriers on GaN are 2.3 eV for holes and 0.1 for electrons, against a measured 1.2 and 2.8 (Supardan and colleagues, 2019)."], "quench_ps": 14.1, "partly_crystallised": true, "strongest_bragg_peak_of_the_cations": 0.592, "barriers_ev": {"electrons": 1.365, "holes": 1.269}, "r2scan_gap_at_one_k_point_ev": 2.358, "largest_force_left_ev_angstrom": 0.11, "structure_from_learned_potential": {"lattice_angstrom": [[9.567, 5.524, 0.0], [-9.567, 5.524, 0.0], [0.0, 0.0, 44.998]], "sites_fractional": [["Ga", 0.003, 0.502, 0.6265], ["Ga", 0.1689, 0.8322, 0.6235], ["Ga", 0.0027, 0.0022, 0.6235], ["Ga", 0.1749, 0.335, 0.6246], ["Ga", 0.3336, 0.6641, 0.6221], ["Ga", 0.3337, 0.165, 0.625], ["Ga", 0.502, 0.4975, 0.6241], ["Ga", 0.67, 0.8362, 0.6224], ["Ga", 0.501, 0.9961, 0.6244], ["Ga", 0.6634, 0.3239, 0.6238], ["Ga", 0.8344, 0.6676, 0.6148], ["Ga", 0.8384, 0.1678, 0.6244], ["N", 0.165, 0.6644, 0.6092], ["N", 0.3357, 0.9993, 0.6099], ["N", 0.169, 0.1668, 0.6092], ["N", 0.3381, 0.4995, 0.6087], ["N", 0.5012, 0.832, 0.6087], ["N", 0.5014, 0.3307, 0.6098], ["N", 0.6667, 0.6658, 0.6084], ["N", 0.8371, 0.0025, 0.609], ["N", 0.6695, 0.1628, 0.6092], ["N", 0.8329, 0.4973, 0.6107], ["N", 0.0024, 0.8342, 0.6085], ["N", 0.0046, 0.3366, 0.6109], ["Ga", 0.1661, 0.666, 0.566], ["Ga", 0.3344, 0.0006, 0.5663], ["Ga", 0.1676, 0.1674, 0.5661], ["Ga", 0.3335, 0.4995, 0.5658], ["Ga", 0.4998, 0.8336, 0.5657], ["Ga", 0.4997, 0.3326, 0.5663], ["Ga", 0.6642, 0.6663, 0.5647], ["Ga", 0.8341, 0.001, 0.5658], ["Ga", 0.667, 0.1654, 0.566], ["Ga", 0.8336, 0.4972, 0.5654], ["Ga", 0.0026, 0.8359, 0.5647], ["Ga", 0.001, 0.3337, 0.5669], ["N", 0.0, 0.5, 0.5516], ["N", 0.1667, 0.8333, 0.5516], ["N", 0.0, 0.0, 0.5516], ["N", 0.1667, 0.3333, 0.5516], ["N", 0.3333, 0.6667, 0.5516], ["N", 0.3333, 0.1667, 0.5516], ["N", 0.5, 0.5, 0.5516], ["N", 0.6667, 0.8333, 0.5516], ["N", 0.5, 0.0, 0.5516], ["N", 0.6667, 0.3333, 0.5516], ["N", 0.8333, 0.6667, 0.5516], ["N", 0.8333, 0.1667, 0.5516], ["Ga", 0.0, 0.5, 0.5081], ["Ga", 0.1667, 0.8333, 0.5081], ["Ga", 0.0, 0.0, 0.5081], ["Ga", 0.1667, 0.3333, 0.5081], ["Ga", 0.3333, 0.6667, 0.5081], ["Ga", 0.3333, 0.1667, 0.5081], ["Ga", 0.5, 0.5, 0.5081], ["Ga", 0.6667, 0.8333, 0.5081], ["Ga", 0.5, 0.0, 0.5081], ["Ga", 0.6667, 0.3333, 0.5081], ["Ga", 0.8333, 0.6667, 0.5081], ["Ga", 0.8333, 0.1667, 0.5081], ["N", 0.1667, 0.6667, 0.4939], ["N", 0.3333, 1.0, 0.4939], ["N", 0.1667, 0.1667, 0.4939], ["N", 0.3333, 0.5, 0.4939], ["N", 0.5, 0.8333, 0.4939], ["N", 0.5, 0.3333, 0.4939], ["N", 0.6667, 0.6667, 0.4939], ["N", 0.8333, 1.0, 0.4939], ["N", 0.6667, 0.1667, 0.4939], ["N", 0.8333, 0.5, 0.4939], ["N", 0.0, 0.8333, 0.4939], ["N", 1.0, 0.3333, 0.4939], ["Ga", 0.1667, 0.6667, 0.4504], ["Ga", 0.3333, 1.0, 0.4504], ["Ga", 0.1667, 0.1667, 0.4504], ["Ga", 0.3333, 0.5, 0.4504], ["Ga", 0.5, 0.8333, 0.4504], ["Ga", 0.5, 0.3333, 0.4504], ["Ga", 0.6667, 0.6667, 0.4504], ["Ga", 0.8333, 1.0, 0.4504], ["Ga", 0.6667, 0.1667, 0.4504], ["Ga", 0.8333, 0.5, 0.4504], ["Ga", 0.0, 0.8333, 0.4504], ["Ga", 1.0, 0.3333, 0.4504], ["N", 0.0, 0.5, 0.4362], ["N", 0.1667, 0.8333, 0.4362], ["N", 0.0, 0.0, 0.4362], ["N", 0.1667, 0.3333, 0.4362], ["N", 0.3333, 0.6667, 0.4362], ["N", 0.3333, 0.1667, 0.4362], ["N", 0.5, 0.5, 0.4362], ["N", 0.6667, 0.8333, 0.4362], ["N", 0.5, 0.0, 0.4362], ["N", 0.6667, 0.3333, 0.4362], ["N", 0.8333, 0.6667, 0.4362], ["N", 0.8333, 0.1667, 0.4362], ["Ga", 0.0, 0.5, 0.3927], ["Ga", 0.1667, 0.8333, 0.3927], ["Ga", 0.0, 0.0, 0.3927], ["Ga", 0.1667, 0.3333, 0.3927], ["Ga", 0.3333, 0.6667, 0.3927], ["Ga", 0.3333, 0.1667, 0.3927], ["Ga", 0.5, 0.5, 0.3927], ["Ga", 0.6667, 0.8333, 0.3927], ["Ga", 0.5, 0.0, 0.3927], ["Ga", 0.6667, 0.3333, 0.3927], ["Ga", 0.8333, 0.6667, 0.3927], ["Ga", 0.8333, 0.1667, 0.3927], ["N", 0.1667, 0.6667, 0.3784], ["N", 0.3333, 1.0, 0.3784], ["N", 0.1667, 0.1667, 0.3784], ["N", 0.3333, 0.5, 0.3784], ["N", 0.5, 0.8333, 0.3784], ["N", 0.5, 0.3333, 0.3784], ["N", 0.6667, 0.6667, 0.3784], ["N", 0.8333, 1.0, 0.3784], ["N", 0.6667, 0.1667, 0.3784], ["N", 0.8333, 0.5, 0.3784], ["N", 0.0, 0.8333, 0.3784], ["N", 1.0, 0.3333, 0.3784], ["H", 0.3333, 1.0, 0.3558], ["H", 0.1667, 0.1667, 0.3558], ["H", 0.3333, 0.5, 0.3558], ["H", 0.5, 0.8333, 0.3558], ["H", 0.6667, 0.6667, 0.3558], ["H", 0.6667, 0.1667, 0.3558], ["H", 0.8333, 0.5, 0.3558], ["H", 0.0, 0.8333, 0.3558], ["H", 1.0, 0.3333, 0.3558], ["Ga", 0.99, 0.5001, 0.9985], ["Ga", 0.1547, 0.8312, 0.999], ["Ga", 0.9958, 0.0043, 0.0011], ["Ga", 0.1626, 0.3387, 0.9995], ["Ga", 0.3244, 0.6676, 0.9999], ["Ga", 0.3215, 0.1656, 0.9996], ["Ga", 0.4936, 0.5062, 0.0013], ["Ga", 0.6659, 0.8376, 1.0], ["Ga", 0.488, 0.9963, 0.998], ["Ga", 0.6582, 0.3334, 0.9986], ["Ga", 0.8219, 0.6625, 0.0006], ["Ga", 0.8292, 0.1685, 0.0085], ["N", 0.1569, 0.666, 0.0138], ["N", 0.3237, 0.9993, 0.0134], ["N", 0.161, 0.1706, 0.015], ["N", 0.3266, 0.5034, 0.0151], ["N", 0.4951, 0.8354, 0.0136], ["N", 0.4919, 0.3334, 0.013], ["N", 0.6609, 0.6693, 0.0153], ["N", 0.8296, 0.0024, 0.0158], ["N", 0.6585, 0.1657, 0.013], ["N", 0.8235, 0.4961, 0.0143], ["N", 0.9902, 0.8328, 0.0141], ["N", 0.9945, 0.3373, 0.0147], ["Ga", 0.1656, 0.6668, 0.0572], ["Ga", 0.3317, 0.9996, 0.0571], ["Ga", 0.1665, 0.1675, 0.0578], ["Ga", 0.3327, 0.5008, 0.0579], ["Ga", 0.4993, 0.8335, 0.0571], ["Ga", 0.4988, 0.3334, 0.0571], ["Ga", 0.6663, 0.667, 0.0581], ["Ga", 0.833, 0.9983, 0.0591], ["Ga", 0.6632, 0.1664, 0.0581], ["Ga", 0.8324, 0.4995, 0.0575], ["Ga", 0.9991, 0.8329, 0.0575], ["Ga", 0.0019, 0.3361, 0.0585], ["N", 0.0, 0.5, 0.0719], ["N", 0.1667, 0.8333, 0.0719], ["N", 0.0, 0.0, 0.0719], ["N", 0.1667, 0.3333, 0.0719], ["N", 0.3333, 0.6667, 0.0719], ["N", 0.3333, 0.1667, 0.0719], ["N", 0.5, 0.5, 0.0719], ["N", 0.6667, 0.8333, 0.0719], ["N", 0.5, 0.0, 0.0719], ["N", 0.6667, 0.3333, 0.0719], ["N", 0.8333, 0.6667, 0.0719], ["N", 0.8333, 0.1667, 0.0719], ["Ga", 0.0, 0.5, 0.1154], ["Ga", 0.1667, 0.8333, 0.1154], ["Ga", 0.0, 0.0, 0.1154], ["Ga", 0.1667, 0.3333, 0.1154], ["Ga", 0.3333, 0.6667, 0.1154], ["Ga", 0.3333, 0.1667, 0.1154], ["Ga", 0.5, 0.5, 0.1154], ["Ga", 0.6667, 0.8333, 0.1154], ["Ga", 0.5, 0.0, 0.1154], ["Ga", 0.6667, 0.3333, 0.1154], ["Ga", 0.8333, 0.6667, 0.1154], ["Ga", 0.8333, 0.1667, 0.1154], ["N", 0.1667, 0.6667, 0.1297], ["N", 0.3333, 1.0, 0.1297], ["N", 0.1667, 0.1667, 0.1297], ["N", 0.3333, 0.5, 0.1297], ["N", 0.5, 0.8333, 0.1297], ["N", 0.5, 0.3333, 0.1297], ["N", 0.6667, 0.6667, 0.1297], ["N", 0.8333, 1.0, 0.1297], ["N", 0.6667, 0.1667, 0.1297], ["N", 0.8333, 0.5, 0.1297], ["N", 0.0, 0.8333, 0.1297], ["N", 1.0, 0.3333, 0.1297], ["Ga", 0.1667, 0.6667, 0.1732], ["Ga", 0.3333, 1.0, 0.1732], ["Ga", 0.1667, 0.1667, 0.1732], ["Ga", 0.3333, 0.5, 0.1732], ["Ga", 0.5, 0.8333, 0.1732], ["Ga", 0.5, 0.3333, 0.1732], ["Ga", 0.6667, 0.6667, 0.1732], ["Ga", 0.8333, 1.0, 0.1732], ["Ga", 0.6667, 0.1667, 0.1732], ["Ga", 0.8333, 0.5, 0.1732], ["Ga", 0.0, 0.8333, 0.1732], ["Ga", 1.0, 0.3333, 0.1732], ["N", 0.0, 0.5, 0.1874], ["N", 0.1667, 0.8333, 0.1874], ["N", 0.0, 0.0, 0.1874], ["N", 0.1667, 0.3333, 0.1874], ["N", 0.3333, 0.6667, 0.1874], ["N", 0.3333, 0.1667, 0.1874], ["N", 0.5, 0.5, 0.1874], ["N", 0.6667, 0.8333, 0.1874], ["N", 0.5, 0.0, 0.1874], ["N", 0.6667, 0.3333, 0.1874], ["N", 0.8333, 0.6667, 0.1874], ["N", 0.8333, 0.1667, 0.1874], ["Ga", 0.0, 0.5, 0.2309], ["Ga", 0.1667, 0.8333, 0.2309], ["Ga", 0.0, 0.0, 0.2309], ["Ga", 0.1667, 0.3333, 0.2309], ["Ga", 0.3333, 0.6667, 0.2309], ["Ga", 0.3333, 0.1667, 0.2309], ["Ga", 0.5, 0.5, 0.2309], ["Ga", 0.6667, 0.8333, 0.2309], ["Ga", 0.5, 0.0, 0.2309], ["Ga", 0.6667, 0.3333, 0.2309], ["Ga", 0.8333, 0.6667, 0.2309], ["Ga", 0.8333, 0.1667, 0.2309], ["N", 0.1667, 0.6667, 0.2451], ["N", 0.3333, 1.0, 0.2451], ["N", 0.1667, 0.1667, 0.2451], ["N", 0.3333, 0.5, 0.2451], ["N", 0.5, 0.8333, 0.2451], ["N", 0.5, 0.3333, 0.2451], ["N", 0.6667, 0.6667, 0.2451], ["N", 0.8333, 1.0, 0.2451], ["N", 0.6667, 0.1667, 0.2451], ["N", 0.8333, 0.5, 0.2451], ["N", 0.0, 0.8333, 0.2451], ["N", 1.0, 0.3333, 0.2451], ["H", 0.3333, 1.0, 0.2678], ["H", 0.1667, 0.1667, 0.2678], ["H", 0.3333, 0.5, 0.2678], ["H", 0.5, 0.8333, 0.2678], ["H", 0.6667, 0.6667, 0.2678], ["H", 0.6667, 0.1667, 0.2678], ["H", 0.8333, 0.5, 0.2678], ["H", 0.0, 0.8333, 0.2678], ["H", 1.0, 0.3333, 0.2678], ["O", 0.3248, 0.6626, 0.8415], ["Lu", 0.8287, 0.9327, 0.8065], ["O", 0.749, 0.0494, 0.7175], ["Lu", 0.5043, 0.6771, 0.6869], ["O", 0.8119, 0.6466, 0.8464], ["Lu", 0.2117, 0.7045, 0.6926], ["O", 0.6246, 0.9814, 0.8993], ["O", 0.8279, 0.1644, 0.843], ["O", 0.4711, 0.1655, 0.9073], ["O", 0.2925, 0.8287, 0.9051], ["O", 0.3273, 0.8396, 0.7863], ["O", 0.1952, 0.3451, 0.6652], ["Lu", 0.8014, 0.4977, 0.8164], ["O", 0.6599, 0.976, 0.7894], ["O", 0.8025, 0.3198, 0.785], ["O", 0.8064, 0.3208, 0.9034], ["Lu", 0.3021, 0.4898, 0.8697], ["Lu", 0.1411, 0.1501, 0.7549], ["O", 0.1257, 0.3237, 0.8462], ["O", 0.1472, 0.8111, 0.8415], ["O", 0.3236, 0.6794, 0.9589], ["Zr", 0.4417, 0.3326, 0.8061], ["O", 0.3962, 0.7513, 0.7212], ["O", 0.1761, 0.9796, 0.7786], ["O", 0.4754, 0.9732, 0.8381], ["Lu", 0.1222, 0.1896, 0.9334], ["O", 0.9807, 0.6341, 0.7872], ["O", 0.9606, 0.9714, 0.8467], ["Lu", 0.99, 0.8014, 0.8697], ["O", 0.6254, 0.3105, 0.8367], ["O", 0.4705, 0.4619, 0.8438], ["O", 0.332, 0.6627, 0.6625], ["O", 0.5325, 0.073, 0.7323], ["Zr", 0.9591, 0.3407, 0.8764], ["Lu", 0.9597, 0.4868, 0.7529], ["Zr", 0.6664, 0.1375, 0.6901], ["O", 0.9937, 0.0161, 0.9606], ["O", 0.4877, 0.5215, 0.9602], ["Lu", 0.1436, 0.6444, 0.8161], ["O", 0.8052, 0.7753, 0.7779], ["Lu", 0.8398, 0.9487, 0.6945], ["Lu", 0.9289, 0.8302, 0.9364], ["O", 0.1608, 0.3045, 0.7246], ["O", 0.1331, 0.4927, 0.8954], ["O", 0.9747, 0.6792, 0.9085], ["O", 0.5204, 0.9974, 0.6652], ["Lu", 0.0392, 0.3443, 0.6909], ["O", 0.8763, 0.6119, 0.7306], ["Lu", 0.5076, 0.7033, 0.9398], ["Lu", 0.7966, 0.9867, 0.8766], ["Lu", 0.9951, 0.2973, 0.808], ["O", 0.8491, 0.1697, 0.6667], ["O", 0.6416, 0.3249, 0.9568], ["Lu", 0.9856, 0.7996, 0.756], ["O", 0.3074, 0.3394, 0.7801], ["O", 0.673, 0.3031, 0.6645], ["O", 0.475, 0.012, 0.9578], ["Lu", 0.4385, 0.8382, 0.876], ["O", 0.1228, 0.4841, 0.7831], ["O", 0.5962, 0.4058, 0.7198], ["O", 0.6856, 0.8509, 0.96], ["O", 0.1597, 0.8282, 0.6641], ["Lu", 0.1382, 0.1476, 0.8651], ["O", 0.9969, 0.5077, 0.6682], ["O", 0.6528, 0.8274, 0.8427], ["O", 0.3082, 0.1362, 0.728], ["O", 0.6815, 0.8291, 0.6625], ["O", 0.0063, 0.9666, 0.7255], ["Lu", 0.2881, 0.5247, 0.749], ["O", 0.151, 0.3468, 0.96], ["Lu", 0.2985, 0.9837, 0.8184], ["O", 0.9724, 0.5015, 0.958], ["O", 0.0043, 0.9906, 0.6638], ["Lu", 0.6295, 0.6034, 0.7497], ["Lu", 0.4852, 0.7929, 0.8097], ["O", 0.967, 0.4606, 0.8387], ["Lu", 0.4707, 0.3517, 0.9367], ["O", 0.4395, 0.5213, 0.7219], ["Lu", 0.6295, 0.1404, 0.9266], ["Lu", 0.646, 0.6465, 0.8695], ["Lu", 0.4944, 0.2998, 0.8717], ["Lu", 0.6264, 0.2844, 0.7519], ["O", 0.3053, 0.3089, 0.8978], ["O", 0.3185, 0.172, 0.8393], ["O", 0.3014, 0.1704, 0.9576], ["Lu", 0.5883, 0.8889, 0.7439], ["O", 0.6248, 0.4499, 0.7837], ["O", 0.9834, 0.1233, 0.7871], ["O", 0.117, 0.9962, 0.9028], ["O", 0.6787, 0.7774, 0.721], ["O", 0.5156, 0.5041, 0.6648], ["Zr", 0.3316, 0.9836, 0.7505], ["Lu", 0.6527, 0.144, 0.817], ["Lu", 0.7828, 0.4798, 0.6927], ["O", 0.8054, 0.8124, 0.897], ["O", 0.9814, 0.1726, 0.8953], ["Lu", 0.1644, 0.9905, 0.6901], ["O", 0.4925, 0.6751, 0.7736], ["O", 0.3249, 0.1626, 0.6657], ["Lu", 0.2892, 0.9897, 0.9304], ["O", 0.1334, 0.8263, 0.9579], ["O", 0.8043, 0.646, 0.96], ["O", 0.4728, 0.6646, 0.8933], ["O", 0.8045, 0.3328, 0.7194], ["Lu", 0.3724, 0.3355, 0.6956], ["O", 0.6196, 0.4737, 0.9013], ["Lu", 0.1481, 0.6456, 0.9309], ["O", 0.4664, 0.1568, 0.787], ["O", 0.1812, 0.8429, 0.7251], ["O", 0.1182, 0.5247, 0.7218], ["Lu", 0.8112, 0.4968, 0.9298]]}, "structure_after_r2scan": {"lattice_angstrom": [[9.567, 5.524, 0.0], [-9.567, 5.524, 0.0], [0.0, 0.0, 44.998]], "sites_fractional": [["Ga", 0.006, 0.5011, 0.6267], ["Ga", 0.1715, 0.8311, 0.6235], ["Ga", 0.0051, 0.0012, 0.6235], ["Ga", 0.1771, 0.3344, 0.6246], ["Ga", 0.3367, 0.6638, 0.6222], ["Ga", 0.3356, 0.1641, 0.6248], ["Ga", 0.5041, 0.4964, 0.6242], ["Ga", 0.6726, 0.8354, 0.6225], ["Ga", 0.5038, 0.9959, 0.6244], ["Ga", 0.6655, 0.3233, 0.6241], ["Ga", 0.836, 0.6675, 0.615], ["Ga", 0.8407, 0.1671, 0.6244], ["N", 0.1678, 0.6637, 0.6092], ["N", 0.3381, 0.9987, 0.6098], ["N", 0.1711, 0.1661, 0.6091], ["N", 0.3403, 0.499, 0.6086], ["N", 0.5041, 0.832, 0.6087], ["N", 0.5036, 0.3298, 0.6098], ["N", 0.6681, 0.665, 0.6082], ["N", 0.8395, 0.0019, 0.609], ["N", 0.6721, 0.1629, 0.6092], ["N", 0.8352, 0.4971, 0.611], ["N", 0.005, 0.8333, 0.6085], ["N", 0.0067, 0.3359, 0.6107], ["Ga", 0.1665, 0.6659, 0.5662], ["Ga", 0.3347, 0.0006, 0.5665], ["Ga", 0.1677, 0.1674, 0.5663], ["Ga", 0.3338, 0.4995, 0.5659], ["Ga", 0.5002, 0.8337, 0.5659], ["Ga", 0.4999, 0.3325, 0.5665], ["Ga", 0.6643, 0.6662, 0.5649], ["Ga", 0.8343, 0.001, 0.566], ["Ga", 0.6672, 0.1653, 0.5662], ["Ga", 0.8337, 0.4971, 0.5658], ["Ga", 0.0029, 0.8359, 0.5649], ["Ga", 0.0013, 0.3337, 0.567], ["N", 0.0, 0.5, 0.5516], ["N", 0.1667, 0.8333, 0.5516], ["N", 0.0, 0.0, 0.5516], ["N", 0.1667, 0.3333, 0.5516], ["N", 0.3333, 0.6667, 0.5516], ["N", 0.3333, 0.1667, 0.5516], ["N", 0.5, 0.5, 0.5516], ["N", 0.6667, 0.8333, 0.5516], ["N", 0.5, 0.0, 0.5516], ["N", 0.6667, 0.3333, 0.5516], ["N", 0.8333, 0.6667, 0.5516], ["N", 0.8333, 0.1667, 0.5516], ["Ga", 0.0, 0.5, 0.5081], ["Ga", 0.1667, 0.8333, 0.5081], ["Ga", 0.0, 0.0, 0.5081], ["Ga", 0.1667, 0.3333, 0.5081], ["Ga", 0.3333, 0.6667, 0.5081], ["Ga", 0.3333, 0.1667, 0.5081], ["Ga", 0.5, 0.5, 0.5081], ["Ga", 0.6667, 0.8333, 0.5081], ["Ga", 0.5, 0.0, 0.5081], ["Ga", 0.6667, 0.3333, 0.5081], ["Ga", 0.8333, 0.6667, 0.5081], ["Ga", 0.8333, 0.1667, 0.5081], ["N", 0.1667, 0.6667, 0.4939], ["N", 0.3333, 1.0, 0.4939], ["N", 0.1667, 0.1667, 0.4939], ["N", 0.3333, 0.5, 0.4939], ["N", 0.5, 0.8333, 0.4939], ["N", 0.5, 0.3333, 0.4939], ["N", 0.6667, 0.6667, 0.4939], ["N", 0.8333, 1.0, 0.4939], ["N", 0.6667, 0.1667, 0.4939], ["N", 0.8333, 0.5, 0.4939], ["N", 0.0, 0.8333, 0.4939], ["N", 1.0, 0.3333, 0.4939], ["Ga", 0.1667, 0.6667, 0.4504], ["Ga", 0.3333, 1.0, 0.4504], ["Ga", 0.1667, 0.1667, 0.4504], ["Ga", 0.3333, 0.5, 0.4504], ["Ga", 0.5, 0.8333, 0.4504], ["Ga", 0.5, 0.3333, 0.4504], ["Ga", 0.6667, 0.6667, 0.4504], ["Ga", 0.8333, 1.0, 0.4504], ["Ga", 0.6667, 0.1667, 0.4504], ["Ga", 0.8333, 0.5, 0.4504], ["Ga", 0.0, 0.8333, 0.4504], ["Ga", 1.0, 0.3333, 0.4504], ["N", 0.0, 0.5, 0.4362], ["N", 0.1667, 0.8333, 0.4362], ["N", 0.0, 0.0, 0.4362], ["N", 0.1667, 0.3333, 0.4362], ["N", 0.3333, 0.6667, 0.4362], ["N", 0.3333, 0.1667, 0.4362], ["N", 0.5, 0.5, 0.4362], ["N", 0.6667, 0.8333, 0.4362], ["N", 0.5, 0.0, 0.4362], ["N", 0.6667, 0.3333, 0.4362], ["N", 0.8333, 0.6667, 0.4362], ["N", 0.8333, 0.1667, 0.4362], ["Ga", 0.0, 0.5, 0.3927], ["Ga", 0.1667, 0.8333, 0.3927], ["Ga", 0.0, 0.0, 0.3927], ["Ga", 0.1667, 0.3333, 0.3927], ["Ga", 0.3333, 0.6667, 0.3927], ["Ga", 0.3333, 0.1667, 0.3927], ["Ga", 0.5, 0.5, 0.3927], ["Ga", 0.6667, 0.8333, 0.3927], ["Ga", 0.5, 0.0, 0.3927], ["Ga", 0.6667, 0.3333, 0.3927], ["Ga", 0.8333, 0.6667, 0.3927], ["Ga", 0.8333, 0.1667, 0.3927], ["N", 0.1667, 0.6667, 0.3784], ["N", 0.3333, 1.0, 0.3784], ["N", 0.1667, 0.1667, 0.3784], ["N", 0.3333, 0.5, 0.3784], ["N", 0.5, 0.8333, 0.3784], ["N", 0.5, 0.3333, 0.3784], ["N", 0.6667, 0.6667, 0.3784], ["N", 0.8333, 1.0, 0.3784], ["N", 0.6667, 0.1667, 0.3784], ["N", 0.8333, 0.5, 0.3784], ["N", 0.0, 0.8333, 0.3784], ["N", 1.0, 0.3333, 0.3784], ["H", 0.3333, 1.0, 0.3558], ["H", 0.1667, 0.1667, 0.3558], ["H", 0.3333, 0.5, 0.3558], ["H", 0.5, 0.8333, 0.3558], ["H", 0.6667, 0.6667, 0.3558], ["H", 0.6667, 0.1667, 0.3558], ["H", 0.8333, 0.5, 0.3558], ["H", 0.0, 0.8333, 0.3558], ["H", 1.0, 0.3333, 0.3558], ["Ga", 0.9933, 0.5009, 0.9983], ["Ga", 0.1582, 0.8316, 0.9987], ["Ga", 0.9984, 0.0044, 0.0007], ["Ga", 0.1651, 0.3384, 0.9995], ["Ga", 0.3275, 0.6677, 0.0], ["Ga", 0.3247, 0.1658, 0.9993], ["Ga", 0.4964, 0.506, 0.0012], ["Ga", 0.6672, 0.839, 0.0002], ["Ga", 0.4911, 0.9966, 0.9982], ["Ga", 0.662, 0.3341, 0.9986], ["Ga", 0.8249, 0.6634, 0.0], ["Ga", 0.8321, 0.1687, 0.0083], ["N", 0.1602, 0.6666, 0.0138], ["N", 0.3266, 0.9998, 0.0135], ["N", 0.1638, 0.1704, 0.0148], ["N", 0.3295, 0.5031, 0.015], ["N", 0.4965, 0.8353, 0.0141], ["N", 0.495, 0.3339, 0.013], ["N", 0.6637, 0.6701, 0.015], ["N", 0.8328, 0.0028, 0.0157], ["N", 0.6614, 0.1662, 0.0132], ["N", 0.8267, 0.4975, 0.0142], ["N", 0.9933, 0.8332, 0.0139], ["N", 0.9974, 0.3378, 0.0147], ["Ga", 0.166, 0.667, 0.0571], ["Ga", 0.3318, 0.9997, 0.0569], ["Ga", 0.1668, 0.1674, 0.0576], ["Ga", 0.333, 0.5008, 0.0577], ["Ga", 0.4992, 0.8334, 0.0572], ["Ga", 0.499, 0.3333, 0.057], ["Ga", 0.6667, 0.667, 0.0578], ["Ga", 0.8334, 0.9983, 0.0589], ["Ga", 0.6636, 0.1665, 0.0579], ["Ga", 0.8328, 0.4998, 0.0573], ["Ga", 0.9993, 0.8329, 0.0572], ["Ga", 0.0022, 0.3364, 0.0583], ["N", 0.0, 0.5, 0.0719], ["N", 0.1667, 0.8333, 0.0719], ["N", 0.0, 0.0, 0.0719], ["N", 0.1667, 0.3333, 0.0719], ["N", 0.3333, 0.6667, 0.0719], ["N", 0.3333, 0.1667, 0.0719], ["N", 0.5, 0.5, 0.0719], ["N", 0.6667, 0.8333, 0.0719], ["N", 0.5, 0.0, 0.0719], ["N", 0.6667, 0.3333, 0.0719], ["N", 0.8333, 0.6667, 0.0719], ["N", 0.8333, 0.1667, 0.0719], ["Ga", 0.0, 0.5, 0.1154], ["Ga", 0.1667, 0.8333, 0.1154], ["Ga", 0.0, 0.0, 0.1154], ["Ga", 0.1667, 0.3333, 0.1154], ["Ga", 0.3333, 0.6667, 0.1154], ["Ga", 0.3333, 0.1667, 0.1154], ["Ga", 0.5, 0.5, 0.1154], ["Ga", 0.6667, 0.8333, 0.1154], ["Ga", 0.5, 0.0, 0.1154], ["Ga", 0.6667, 0.3333, 0.1154], ["Ga", 0.8333, 0.6667, 0.1154], ["Ga", 0.8333, 0.1667, 0.1154], ["N", 0.1667, 0.6667, 0.1297], ["N", 0.3333, 1.0, 0.1297], ["N", 0.1667, 0.1667, 0.1297], ["N", 0.3333, 0.5, 0.1297], ["N", 0.5, 0.8333, 0.1297], ["N", 0.5, 0.3333, 0.1297], ["N", 0.6667, 0.6667, 0.1297], ["N", 0.8333, 1.0, 0.1297], ["N", 0.6667, 0.1667, 0.1297], ["N", 0.8333, 0.5, 0.1297], ["N", 0.0, 0.8333, 0.1297], ["N", 1.0, 0.3333, 0.1297], ["Ga", 0.1667, 0.6667, 0.1732], ["Ga", 0.3333, 1.0, 0.1732], ["Ga", 0.1667, 0.1667, 0.1732], ["Ga", 0.3333, 0.5, 0.1732], ["Ga", 0.5, 0.8333, 0.1732], ["Ga", 0.5, 0.3333, 0.1732], ["Ga", 0.6667, 0.6667, 0.1732], ["Ga", 0.8333, 1.0, 0.1732], ["Ga", 0.6667, 0.1667, 0.1732], ["Ga", 0.8333, 0.5, 0.1732], ["Ga", 0.0, 0.8333, 0.1732], ["Ga", 1.0, 0.3333, 0.1732], ["N", 0.0, 0.5, 0.1874], ["N", 0.1667, 0.8333, 0.1874], ["N", 0.0, 0.0, 0.1874], ["N", 0.1667, 0.3333, 0.1874], ["N", 0.3333, 0.6667, 0.1874], ["N", 0.3333, 0.1667, 0.1874], ["N", 0.5, 0.5, 0.1874], ["N", 0.6667, 0.8333, 0.1874], ["N", 0.5, 0.0, 0.1874], ["N", 0.6667, 0.3333, 0.1874], ["N", 0.8333, 0.6667, 0.1874], ["N", 0.8333, 0.1667, 0.1874], ["Ga", 0.0, 0.5, 0.2309], ["Ga", 0.1667, 0.8333, 0.2309], ["Ga", 0.0, 0.0, 0.2309], ["Ga", 0.1667, 0.3333, 0.2309], ["Ga", 0.3333, 0.6667, 0.2309], ["Ga", 0.3333, 0.1667, 0.2309], ["Ga", 0.5, 0.5, 0.2309], ["Ga", 0.6667, 0.8333, 0.2309], ["Ga", 0.5, 0.0, 0.2309], ["Ga", 0.6667, 0.3333, 0.2309], ["Ga", 0.8333, 0.6667, 0.2309], ["Ga", 0.8333, 0.1667, 0.2309], ["N", 0.1667, 0.6667, 0.2451], ["N", 0.3333, 1.0, 0.2451], ["N", 0.1667, 0.1667, 0.2451], ["N", 0.3333, 0.5, 0.2451], ["N", 0.5, 0.8333, 0.2451], ["N", 0.5, 0.3333, 0.2451], ["N", 0.6667, 0.6667, 0.2451], ["N", 0.8333, 1.0, 0.2451], ["N", 0.6667, 0.1667, 0.2451], ["N", 0.8333, 0.5, 0.2451], ["N", 0.0, 0.8333, 0.2451], ["N", 1.0, 0.3333, 0.2451], ["H", 0.3333, 1.0, 0.2678], ["H", 0.1667, 0.1667, 0.2678], ["H", 0.3333, 0.5, 0.2678], ["H", 0.5, 0.8333, 0.2678], ["H", 0.6667, 0.6667, 0.2678], ["H", 0.6667, 0.1667, 0.2678], ["H", 0.8333, 0.5, 0.2678], ["H", 0.0, 0.8333, 0.2678], ["H", 1.0, 0.3333, 0.2678], ["O", 0.3342, 0.6588, 0.8414], ["Lu", 0.8374, 0.9287, 0.8065], ["O", 0.7583, 0.0486, 0.7172], ["Lu", 0.5112, 0.6753, 0.687], ["O", 0.8213, 0.6447, 0.8462], ["Lu", 0.2173, 0.7008, 0.6931], ["O", 0.6337, 0.9788, 0.8992], ["O", 0.8367, 0.1629, 0.8431], ["O", 0.4829, 0.1625, 0.9073], ["O", 0.3037, 0.825, 0.9055], ["O", 0.3391, 0.8385, 0.786], ["O", 0.1982, 0.3434, 0.6649], ["Lu", 0.8108, 0.4964, 0.8162], ["O", 0.6695, 0.9727, 0.7894], ["O", 0.8107, 0.3164, 0.7847], ["O", 0.8165, 0.3187, 0.9038], ["Lu", 0.3115, 0.4861, 0.8697], ["Lu", 0.1513, 0.1471, 0.7551], ["O", 0.1339, 0.3195, 0.8465], ["O", 0.1572, 0.8086, 0.8411], ["O", 0.3282, 0.6754, 0.9591], ["Zr", 0.4521, 0.331, 0.8064], ["O", 0.4049, 0.7527, 0.7209], ["O", 0.1849, 0.9764, 0.7782], ["O", 0.4846, 0.9717, 0.8379], ["Lu", 0.1305, 0.1884, 0.933], ["O", 0.9903, 0.6323, 0.7872], ["O", 0.9707, 0.9681, 0.8466], ["Lu", 0.0006, 0.7988, 0.869], ["O", 0.6345, 0.3086, 0.8359], ["O", 0.4805, 0.4597, 0.844], ["O", 0.3396, 0.6635, 0.6624], ["O", 0.5414, 0.0705, 0.7322], ["Zr", 0.9678, 0.3378, 0.8764], ["Lu", 0.9672, 0.483, 0.753], ["Zr", 0.6738, 0.1364, 0.6903], ["O", 0.9989, 0.014, 0.9601], ["O", 0.4952, 0.5206, 0.9601], ["Lu", 0.1522, 0.64, 0.8165], ["O", 0.8138, 0.7731, 0.7774], ["Lu", 0.8469, 0.9453, 0.695], ["Lu", 0.944, 0.8302, 0.9356], ["O", 0.1713, 0.3013, 0.7245], ["O", 0.1423, 0.4893, 0.8954], ["O", 0.9851, 0.6757, 0.9081], ["O", 0.5294, 0.9982, 0.6648], ["Lu", 0.0446, 0.3388, 0.6915], ["O", 0.8896, 0.6113, 0.7301], ["Lu", 0.5126, 0.7018, 0.9397], ["Lu", 0.8058, 0.9845, 0.8766], ["Lu", 0.0045, 0.2929, 0.8081], ["O", 0.8546, 0.1688, 0.6663], ["O", 0.6497, 0.3256, 0.957], ["Lu", 0.9949, 0.7969, 0.7561], ["O", 0.3184, 0.3374, 0.78], ["O", 0.6783, 0.3017, 0.6646], ["O", 0.4821, 0.0125, 0.9581], ["Lu", 0.4479, 0.8359, 0.8756], ["O", 0.1302, 0.4797, 0.7833], ["O", 0.6054, 0.4067, 0.72], ["O", 0.6821, 0.8595, 0.9604], ["O", 0.1666, 0.8257, 0.6639], ["Lu", 0.1483, 0.1437, 0.8649], ["O", 0.0031, 0.5053, 0.6682], ["O", 0.6625, 0.8251, 0.8428], ["O", 0.3193, 0.1345, 0.7276], ["O", 0.6895, 0.8254, 0.6623], ["O", 0.0147, 0.9655, 0.7255], ["Lu", 0.2947, 0.519, 0.7493], ["O", 0.1542, 0.3427, 0.96], ["Lu", 0.3078, 0.9812, 0.8181], ["O", 0.98, 0.5013, 0.958], ["O", 0.0097, 0.986, 0.6636], ["Lu", 0.636, 0.6015, 0.7499], ["Lu", 0.494, 0.7886, 0.8094], ["O", 0.9761, 0.4589, 0.8389], ["Lu", 0.4785, 0.3507, 0.9364], ["O", 0.4469, 0.5194, 0.7217], ["Lu", 0.6408, 0.1372, 0.927], ["Lu", 0.6556, 0.6442, 0.8696], ["Lu", 0.5063, 0.2959, 0.8715], ["Lu", 0.6332, 0.282, 0.752], ["O", 0.3149, 0.3058, 0.8979], ["O", 0.3289, 0.1694, 0.8393], ["O", 0.3084, 0.169, 0.9574], ["Lu", 0.5968, 0.8885, 0.7438], ["O", 0.6347, 0.4488, 0.7837], ["O", 0.9936, 0.1195, 0.7872], ["O", 0.1271, 0.9924, 0.9025], ["O", 0.6864, 0.7754, 0.7208], ["O", 0.521, 0.5014, 0.6646], ["Zr", 0.3409, 0.9794, 0.7503], ["Lu", 0.6619, 0.1408, 0.8167], ["Lu", 0.7922, 0.4793, 0.6926], ["O", 0.8155, 0.8106, 0.8971], ["O", 0.9901, 0.1695, 0.8953], ["Lu", 0.1716, 0.9881, 0.6901], ["O", 0.5002, 0.6716, 0.7732], ["O", 0.3296, 0.161, 0.6653], ["Lu", 0.3001, 0.9881, 0.9298], ["O", 0.142, 0.8269, 0.9577], ["O", 0.8131, 0.6483, 0.9595], ["O", 0.4814, 0.6615, 0.8931], ["O", 0.8109, 0.33, 0.7192], ["Lu", 0.3818, 0.3321, 0.6965], ["O", 0.6299, 0.4712, 0.9011], ["Lu", 0.1556, 0.6405, 0.93], ["O", 0.4745, 0.1546, 0.7868], ["O", 0.1896, 0.8417, 0.7247], ["O", 0.1265, 0.52, 0.722], ["Lu", 0.8182, 0.4948, 0.9291]]}, "definitions": "The barrier for holes is the channel's valence edge less the insulator's, and that for electrons is the insulator's conduction edge less the channel's. By our own rule, the glass's valence edge passes over one filled level for every 20 anions, which in oxides usually puts it 0.2 to 0.7 eV under the highest, and with nitrogen can put it further. Its conduction edge passes over up to as many empty levels that are spread over fewer than ten atoms.", "run_times": ["r²SCAN and HSE06 on the channel's crystal (4 atoms): 11 s on 16 vCPUs (Intel Xeon).", "melt, quench and vibrations of the glass with PET-MAD, 6 runs (102 atoms): 1,187 to 1,775 s each on 4 vCPUs (AMD EPYC, Intel Xeon).", "r²SCAN relaxation of the glass in the DFT code, 6 runs (102 atoms): 189 to 896 s each on 16 vCPUs (AMD EPYC).", "levels of the glass in the DFT code, once with HSE06 and twice with dielectric-dependent PBE0, 6 runs (102 atoms): 499 to 1,055 s each on 16 vCPUs (AMD EPYC, Intel Xeon).", "melt and quench of the insulator on the channel with PET-MAD, 10 runs (279 atoms): 718 to 1,921 s each on 16 vCPUs (AMD EPYC, Intel Xeon).", "r²SCAN relaxation of the stack in the DFT code, 10 runs (369 atoms): 436 to 735 s each on 16 vCPUs (AMD EPYC, Intel Xeon)."]}